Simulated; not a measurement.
{"formula": "BaFeMo2O8", "space_group": "C2/m", "property": "magnetic ground state among collinear orders", "method": {"name": "r²SCAN+U (U = 2.5 eV on Fe and 2.7 eV on Mo)", "program": "dft", "known_error": "On oxides and halides with a U in our tests, it told rightly whether a magnet has a net moment or is an antiferromagnet in 158 of 184, missed measured ordered moments by 0.3 μB on average, and gave an order to 10 of 11 that really have none. Its competing phases and elements may have used one too. Put on one zero, their energies agreed within 0.13 meV per atom in nine of ten, but about one magnetic run in fifty ended in another state."}, "notes": ["The moments are spins alone, and a site's is that within a sphere whose radius is about 0.4 of its atom's shortest bond.", "In our tests on oxides, the gap in r²SCAN with a U missed measured ones by 0.5 eV on average, and was about as often too wide as too narrow.", "With a U, an order of the d orbitals can distort a crystal far more than it really does."], "caution": "Some of these results are doubtful; see the notes after them.", "structure": {"cell": {"a": 9.983, "b": 5.801, "c": 7.087, "beta": 90.79}, "sites": [["Ba", "2a", 0, 0, 0], ["Fe", "2c", 0, 0, 0.5], ["Mo", "4i", 0.335, 0, 0.2441], ["O", "4i", 0.1667, 0, 0.3184], ["O", "4i", 0.3312, 0, 0.9972], ["O", "8j", 0.0792, 0.2464, 0.6833]], "relaxed_in": "r²SCAN+U (U = 2.5 eV on Fe and 2.7 eV on Mo)", "starting_structure": "a calculated one from the Alexandria database"}, "values": {"magnetic_order": "ferromagnetic", "kind_of_order_is_decided_in_this_method": false, "net_moment_μB_per_formula_unit": 4.0, "magnetisation_T": 0.23, "site_moments_μB": {"Fe": 3.48}}, "ground_state": {"method": "r²SCAN+U", "program": "dft", "energy_above_hull_meV_per_atom": 39}, "notes_on_the_results": {"notes": ["The lowest orders that were compared lie within 1 meV per magnetic atom of each other, so in this method the crystal would order only below about 10 K, if at all, unless other pairs of spins couple more strongly.", "The crystal's relaxation began in space group P-3m1 with 12 atoms in the primitive cell, and didn't keep that symmetry.", "The magnetic order is undecided, since the lowest states are too close to rank with confidence. One of them has opposed spins and no net moment, and the values are for another.", "This is the lowest state found from seven collinear starts. With the full k-points, and relaxed only where that promised a gain, the best other state, in which the share of Fe–Fe pairs that are opposed is all at 5.77 Å and none at 7.09 Å, lies within 0.1 meV per Fe of it. The gap depends on the order: in r²SCAN+U and on the same k-points, another state, with opposed spins and no net moment, has a gap that is 0.16 eV wider.", "The electrons with a U may settle in several states, and this is the lowest that a search found in this cell. The orbitals with a U have less symmetry than the starting structure, and the atoms were free to follow. A run that starts from free atoms' orbitals, with high parallel spins, ends instead in another insulating state. That lies 3 meV per atom above the lowest state that a search of the orbitals finds, with both on a starting guess that a learned potential had relaxed and DFT hadn't."]}}